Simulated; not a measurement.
{"formula": "C6H11N7O4", "space_group": "P-1", "property": "effective masses", "method": {"name": "r²SCAN+rVV10 without spin–orbit coupling or phonons, as the bare bands' conductivity masses, averaged over each edge's carriers at 300 K", "program": "The DFT code and BoltzTraP2 26.3.1", "known_error": "We have no test on crystals of molecules or on bands as narrow as its electrons', whose masses depend strongly on the functional, and whose real carriers often hop as small polarons."}, "notes": ["A carrier's mass is the harmonic mean over directions.", "The distance to the next band is the least at one k-point, among the states within 0.1 eV of the edge.", "Values are capped at 50 mₑ. A heavier mass is only rough, and the interpolation's noise can make it far too light.", "Coordinates of k are in the reciprocal axes of the conventional cell.", "The remaining notes are on the crystal's structure and ground state.", "In a crystal of molecules, the gap in r²SCAN+rVV10 was typically 35 to 45% narrower than by G₀W₀ in our tests."], "values": {"electron_mass_mₑ": 4.3, "electron_masses_by_direction_mₑ": {"at 7° from b": 2.5, "at 8° from the normal to the bc plane": 3.5, "normal to the ab plane": "over 50"}, "electron_density_of_states_mass_mₑ": 5.1, "effective_density_of_conduction_states_at_300_K_per_cm3": 2.9e+20, "conduction_bottom_at": "Γ", "distance_to_the_next_conduction_band_eV": 0.59, "hole_mass_mₑ": 3.0, "hole_masses_by_direction_mₑ": {"along a": 1.4, "at 19° from the normal to the ac plane": 3.4, "normal to the ab plane": "over 50"}, "hole_density_of_states_mass_mₑ": 4.2, "effective_density_of_valence_states_at_300_K_per_cm3": 2.1e+20, "valence_top_at": "zone-boundary point k = (0, 0.5, 0)", "distance_to_the_next_valence_band_eV": 0.6}, "structure": {"cell": {"a": 6.569, "b": 7.827, "c": 10.397, "alpha": 70.99, "beta": 85.46, "gamma": 67.63}, "sites": [["C", "2i", 0.1264, 0.2418, 0.4558], ["C", "2i", 0.1908, 0.0765, 0.7047], ["C", "2i", 0.2254, 0.053, 0.4464], ["C", "2i", 0.2995, 0.8948, 0.5644], ["C", "2i", 0.3561, 0.3644, 0.9935], ["C", "2i", 0.3741, 0.7821, 0.3861], ["H", "2i", 0.0268, 0.9407, 0.8999], ["H", "2i", 0.0468, 0.3724, 0.608], ["H", "2i", 0.0965, 0.1536, 0.9796], ["H", "2i", 0.1072, 0.624, 0.9041], ["H", "2i", 0.2121, 0.4748, 0.8025], ["H", "2i", 0.2234, 0.0544, 0.2372], ["H", "2i", 0.2011, 0.4658, 0.1476], ["H", "2i", 0.3752, 0.8906, 0.9536], ["H", "2i", 0.4704, 0.2913, 0.1876], ["H", "2i", 0.4565, 0.5878, 0.589], ["H", "2i", 0.4452, 0.7732, 0.1299], ["O", "2i", 0.0523, 0.4002, 0.3608], ["O", "2i", 0.0614, 0.1411, 0.074], ["O", "2i", 0.1649, 0.0999, 0.8207], ["O", "2i", 0.4392, 0.6673, 0.3189], ["N", "2i", 0.1154, 0.2392, 0.591], ["N", "2i", 0.2024, 0.4905, 0.8957], ["N", "2i", 0.2747, 0.9799, 0.3372], ["N", "2i", 0.2871, 0.8976, 0.6923], ["N", "2i", 0.3429, 0.3828, 0.117], ["N", "2i", 0.3909, 0.7306, 0.5261], ["N", "2i", 0.4794, 0.7828, 0.0312]], "relaxed_in": "r²SCAN+rVV10", "starting_structure": "a measured one from the Crystallography Open Database"}, "ground_state": {"method": "r²SCAN+rVV10", "program": "dft", "energy_above_hull_meV_per_atom": 43, "magnetic_order": "none"}, "notes_on_the_results": {"notes": ["Electrons, whose edge lies at Γ: 2.45 mₑ at 7° from b, 3.49 at 8° from the normal to the bc plane and 610 normal to the ab plane, with a harmonic mean of 4.31. Their density-of-states mass, with all bands and valleys, is 5.12 mₑ. At the edge's own wavevector, the next band lies 0.87 eV higher. Among the states within 0.1 eV of the edge, that vertical distance falls to about 0.59 eV.", "Holes, whose edge lies at the zone-boundary point k = (0, 0.5, 0): 1.39 mₑ along a, 3.43 at 19° from the normal to the ac plane and 2400 normal to the ab plane, with a harmonic mean of 2.96. Their density-of-states mass, with all bands and valleys, is 4.18 mₑ. At the edge's own wavevector, the next band lies 0.75 eV lower. Among the states within 0.1 eV of the edge, that vertical distance falls to about 0.60 eV.", "The remaining notes are on the crystal's structure and ground state.", "Its volume ends 6% smaller than in the measured structure from which it began. The calculation leaves out thermal and zero-point expansion."]}, "run_times": {"this_property": ["r²SCAN+rVV10 single point with band energies, 5 runs (56 atoms, 24 k-points): from 19 s (bands at 62 k-points) to 38 s (bands at 320 k-points) on 16 vCPUs (AMD EPYC), summing to 2.3 min.", "BoltzTraP2, band interpolation and Boltzmann transport (56 atoms, 4 bands, 409 irreducible k-points): 5 s on 4 vCPUs (AMD EPYC).", "Together these used 37 vCPU-minutes."]}}